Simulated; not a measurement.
{"formula": "CuAlCr4Se8", "space_group": "F-43m", "property": "Bader charges", "method": {"name": "r²SCAN, with Bader's analysis of the density", "program": "our DFT code", "known_error": "In our tests on over 100 crystals, our DFT code's and VASP's mean charges of an element differed by 0.01 e in the median, and by about 0.3 e at most, in perchlorates, where our DFT code's match a calculation with all the electrons."}, "notes": ["Sites are numbered by element in the order of the structure's list, and are given only where an element's atoms differ by 0.05 e or more.", "A Bader charge is not an oxidation state: in a salt it's usually smaller, and in an alloy it also counts how the atoms share the space.", "Our own script averages the atoms' charges, and gives any maximum of the density on a bond between two like atoms of a non-metal or metalloid to those atoms.", "The remaining notes are on the crystal's structure and ground state.", "r²SCAN can choose the wrong magnetic order, or give one to a crystal that really has none."], "caution": "The crystal's structure or ground state is in some doubt; see the notes after the results.", "structure": {"cell": {"a": 10.488}, "sites": [["Cu", "4a", 0, 0, 0], ["Al", "4c", 0.25, 0.25, 0.25], ["Cr", "16e", 0.6287, 0.6287, 0.6287], ["Se", "16e", 0.3827, 0.3827, 0.3827], ["Se", "16e", 0.8671, 0.8671, 0.8671]], "relaxed_in": "r²SCAN", "starting_structure": "a calculated one from the Materials Project"}, "values": {"mean_charges_e": {"Cu": 0.47, "Al": 2.21, "Cr": 1.27, "Se": -0.97}, "charges_of_unlike_sites_e": {"Se1": -1.14, "Se2": -0.8}, "mean_basin_volumes_Å3": {"Cu": 15.5, "Al": 6.7, "Cr": 10.7, "Se": 27.9}}, "ground_state": {"method": "r²SCAN", "program": "our DFT code", "energy_above_hull_meV_per_atom": 0, "magnetic_order": "ferromagnetic"}, "notes_on_the_results": {"notes": ["The remaining notes are on the crystal's structure and ground state.", "The gap depends on the magnetic order: on the k-points of the final runs in r²SCAN, an order with opposed spins at +2.2 meV per Cr has a gap about 0.4 eV wider than the given order's.", "Without a U, the gap in r²SCAN of a compound with moments on an open d shell can be several times too narrow."]}, "run_times": {"this_property": ["Our DFT code, r²SCAN single point with Bader charges (14 atoms, 128 k-points, spin-polarised): 72 s on 4 vCPUs (AMD EPYC)."]}}